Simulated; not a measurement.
{"material": "AlN with Sc on 16.7% of the cation sites, as a (0001) film at -3% biaxial strain", "series": ["AlN with n Sc on cation sites, in a cell of 48 formula units, as a film at -3% strain: the number n changes", "AlN with 8 Sc on cation sites, in a cell of 48 formula units, as a film: the strain changes", "AlN with 8 X on cation sites, in a cell of 48 formula units, as a film at -3% strain: the element X changes"], "method": "Plane-wave PAW DFT in our DFT code, with static nuclei, in a neutral periodic cell of 48 formula units, Al40Sc8N48. Structures were searched with the learned potential PET-MAD, which also proposed the steps, and relaxed on r²SCAN+rVV10's forces at the k-point (¼, ¼, ¼). Values in r²SCAN, PBEsol and LDA are each relaxed again in that functional, on its own lattice, and HSE06's are single points on the r²SCAN+rVV10 structures. Energies, gaps and charges are taken on four k-points that include Γ, after a search for lower electronic states, which also tries spin in the main method, and in the others if the gap is narrow. A gap is between the last filled and the first empty level there, a defect's included. The smooth cutoff is centred at 570 eV, or 510 eV in HSE06. The film is a bulk cell with no surfaces, whose plane is held at this strain from the same composition's stress-free wurtzite phase (positive is tensile). Its height is free. The cations are in one fixed quasi-random arrangement. Coordinations are Hoppe's effective ones, with their weighted bond lengths. The dopants' and vacancies' sites aren't searched again in the reversed state, so it can differ in energy. Uniform reversal is a climbing elastic band on which the columns of atoms along c are held in step. The atoms are otherwise free. A barrier is its top over the starting state. That top wasn't tested for a second unstable direction, so a lower way may lie beside it. The polarisation is half the charge that a reversal moves along c, by Berry phases. Those phases, and the images' and the reversed state's energies, are at (¼, ¼, ¼). The steepest slope is the field along c at which the band's own path would run downhill throughout. Nothing is relaxed in a field, so it only estimates the intrinsic coercive field. Real films switch by nuclei and moving walls, at lower fields. The free path holds no atoms, and its barrier depends on the cell's size. It was searched with PET-MAD, on which its way between the saddles rests. The other methods have only the saddle that is highest in the main one.", "known_errors": ["The checks against measurements give mean differences, for r²SCAN+rVV10 unless another method is named. Our marks were set beforehand. A value's is in brackets, and changes between compositions or stresses have to be within 50% of their size, with 80% going the right way.", "The polarisation, against the remanent one of AlScN, AlBN, AlYN, AlGdN, GaScN and ZnMgO films: 7% off on 15 values (mark 10%); the changes are 37% off; 6 of 6 go the right way. This met our marks.", "The steepest slope of a uniform reversal's energy against its polarisation, in stress-free cells, against alloy films' coercive fields: 4.0 times as large on 9 values (mark 50%). This missed our marks. In clamped AlScN it's 6 times. Films switch by nuclei and moving walls.", "That slope's relative changes, against those of coercive fields: the changes are 39% off; 12 of 14 go the right way. This met our marks.", "Barriers have no measured values. Other dopants weren't checked, nor the effects of vacancies.", "VASP's r²SCAN+rVV10 differs by 1% on 6 barriers (of 228 meV per formula unit on average).", "In undoped crystals, on 24 barriers (of 409 meV per formula unit on average), the differences from the RPA are 3% for r²SCAN+rVV10, 4% for r²SCAN, 8% for PBEsol, 4% for LDA and 2% for HSE06.", "The free path is searched twice, the second time harder, and the lower sound one is kept. ", "Our DFT code warns that the Berry phases' mesh is coarse, but 2×2×4 k-points changed 7 polarisations by 0.2% at most.", "Another quasi-random arrangement of the dopants changed 12 uniform barriers by 4% on average, and 19 meV per formula unit at most."], "starting_state": {"r²SCAN+rVV10": {"a_A": 3.085, "c_A": 5.119, "c_over_a": 1.659, "mean_u": 0.376, "least_and_most_buckling_of_a_column_A": [0.45, 0.7], "volume_per_cation_site_A3": 21.09, "by_element": {"Al": {"coordination": 4.0, "bond_A": 1.873, "bader_charge_e": 2.5}, "Sc": {"coordination": 4.0, "bond_A": 2.036, "bader_charge_e": 1.87}, "N": {"coordination": 3.9, "bond_A": 1.89, "bader_charge_e": -2.39}}, "mean_stress_in_the_plane_GPa": -13.1}, "gap_eV": {"r²SCAN+rVV10": 4.49, "HSE06": 5.39}}, "uniform_reversal": {"by the layered hexagonal structure": {"motion": "Each buckled layer flattens, and buckles the other way.", "barrier_meV_per_formula_unit": {"r²SCAN+rVV10": 587.3, "r²SCAN": 589.0, "PBEsol": 540.8, "LDA": 552.5, "HSE06": 580.1}, "polarisation_uC_per_cm2": {"r²SCAN+rVV10": 139.9, "r²SCAN": 139.5, "PBEsol": 139.2, "LDA": 141.4}, "steepest_slope_as_a_field_there_and_back_MV_per_cm": {"r²SCAN+rVV10": [45.0, 45.2], "r²SCAN": [45.0, 45.2], "PBEsol": [41.5, 41.8], "LDA": [43.1, 43.3]}, "reversed_state's_energy_meV_per_formula_unit": {"r²SCAN+rVV10": 1.6, "r²SCAN": 1.6, "PBEsol": 1.3, "LDA": 1.4}, "r²SCAN+rVV10": {"anions'_mean_travel_against_the_cations_A": 1.269, "effective_charge_of_an_anion_over_that_travel_e": -2.9, "images": {"charge_switched_uC_per_cm2": [0.0, 6.1, 18.4, 40.1, 69.8, 103.9, 140.2, 176.3, 210.4, 240.1, 261.6, 273.9, 279.7], "energy_meV_per_formula_unit": [0.0, 19.7, 84.2, 205.8, 375.5, 526.9, 587.2, 527.0, 375.3, 204.9, 83.9, 20.4, 1.6], "largest_force_left_eV_per_A": 0.03}}, "top": {"r²SCAN+rVV10": {"a_A": 3.085, "c_A": 4.623, "c_over_a": 1.499, "mean_u": 0.5002, "least_and_most_buckling_of_a_column_A": [-0.01, 0.0], "volume_per_cation_site_A3": 19.05, "by_element": {"Al": {"coordination": 3.1, "bond_A": 1.761, "bader_charge_e": 2.52}, "Sc": {"coordination": 3.9, "bond_A": 1.97, "bader_charge_e": 1.83}, "N": {"coordination": 3.0, "bond_A": 1.78, "bader_charge_e": -2.41}}, "mean_stress_in_the_plane_GPa": -54.7}, "gap_eV": {"r²SCAN+rVV10": 2.59, "HSE06": 3.37}}}}, "lowest_free_path_found": {"search": "PET-MAD relaxed 10 paths, towards 1 reversed state. The one that was kept, by its r²SCAN+rVV10 top, began as the route by the layered hexagonal structure, taken by single columns. It has 22 high summits in PET-MAD, of which r²SCAN+rVV10 refined 1.", "barrier_meV_per_formula_unit": {"r²SCAN+rVV10": 86.6, "r²SCAN": 80.8, "PBEsol": 85.3, "LDA": 90.2, "HSE06": 80.0}, "r²SCAN+rVV10": {"barrier_eV_per_cell": 4.16, "barrier_over_the_lowest_uniform_one": 0.15, "columns_at_the_top": {"under a fifth of the way": 13, "on their way": 1, "over four fifths of the way": 10}}, "top": {"r²SCAN+rVV10": {"a_A": 3.085, "c_A": 5.281, "c_over_a": 1.712, "mean_u": 0.4831, "least_and_most_buckling_of_a_column_A": [-0.77, 0.75], "volume_per_cation_site_A3": 21.76, "by_element": {"Al": {"coordination": 3.9, "bond_A": 1.866, "bader_charge_e": 2.5}, "Sc": {"coordination": 4.0, "bond_A": 2.038, "bader_charge_e": 1.88}, "N": {"coordination": 3.8, "bond_A": 1.883, "bader_charge_e": -2.4}}, "mean_stress_in_the_plane_GPa": -12.3}, "gap_eV": {"r²SCAN+rVV10": 3.97, "HSE06": 4.75}}}, "changes": {"from": "AlN with Sc on 16.7% of the cation sites, as a (0001) film at 0% biaxial strain", "the barrier to uniform reversal by the layered hexagonal structure, in meV per formula unit": {"r²SCAN+rVV10": 257.0, "r²SCAN": 251.5, "PBEsol": 252.3, "LDA": 263.5, "HSE06": 252.9, "methods_agree_on_the_sign": "yes"}, "the barrier on the lowest free path found, in meV per formula unit": {"r²SCAN+rVV10": 8.8, "r²SCAN": 6.1, "PBEsol": 10.3, "LDA": 12.3, "HSE06": 5.4, "methods_agree_on_the_sign": "yes"}, "the polarisation that reverses by the layered hexagonal structure, in μC/cm²": {"r²SCAN+rVV10": 16.4, "r²SCAN": 16.0, "PBEsol": 16.9, "LDA": 17.6, "methods_agree_on_the_sign": "yes"}}, "r²SCAN+rVV10_structure_at_the_top_by_the_layered_hexagonal_structure": {"cell_A": [[9.254, 0.0, 0.0], [0.0, 10.686, 0.0], [0.0, 0.0, 9.245]], "fractional_positions": {"Al": "0.0012 0.0028 0.9680; 0.1632 0.2481 0.9634; 0.9985 0.1646 0.2187; 0.1668 0.4097 0.2203; 0.9935 0.0010 0.4697; 0.1576 0.2471 0.4740; 0.9933 0.1679 0.7193; 0.1612 0.4099 0.7162; 0.0066 0.5004 0.9628; 0.1648 0.7548 0.9669; 0.0042 0.6723 0.2102; 0.1648 0.9244 0.2140; 0.9981 0.5038 0.4757; 0.1599 0.7520 0.4694; 0.9970 0.6666 0.7274; 0.1605 0.9224 0.7225; 0.3293 0.0028 0.9678; 0.4975 0.2490 0.9653; 0.3290 0.1713 0.2173; 0.5031 0.4033 0.2197; 0.5058 0.2442 0.4740; 0.3279 0.1645 0.7205; 0.3334 0.4938 0.9667; 0.4962 0.7485 0.9664; 0.4968 0.9258 0.2199; 0.5020 0.7513 0.4718; 0.5013 0.9216 0.7175; 0.8347 0.2547 0.9721; 0.6664 0.1628 0.2166; 0.6725 0.9990 0.4704; 0.8314 0.2510 0.4668; 0.6720 0.1633 0.7220; 0.8392 0.4185 0.7211; 0.6688 0.5011 0.9697; 0.8361 0.7466 0.9678; 0.8371 0.9188 0.2189; 0.6741 0.5020 0.4695; 0.8356 0.7504 0.4712; 0.6721 0.6723 0.7202; 0.8367 0.9156 0.7194", "Sc": "0.3307 0.0022 0.4691; 0.5111 0.4103 0.7201; 0.3259 0.6609 0.2166; 0.3344 0.4903 0.4681; 0.3297 0.6690 0.7192; 0.6678 0.9979 0.9682; 0.8427 0.4183 0.2185; 0.6652 0.6718 0.2190", "N": "0.9993 0.0030 0.2173; 0.1605 0.2468 0.2144; 0.9945 0.1649 0.4727; 0.1487 0.4086 0.4730; 0.9962 0.0044 0.7206; 0.1615 0.2450 0.7232; 0.9959 0.1680 0.9656; 0.1682 0.4129 0.9643; 0.0221 0.5117 0.2152; 0.1580 0.7633 0.2075; 0.9994 0.6663 0.4738; 0.1507 0.9136 0.4692; 0.0030 0.5010 0.7236; 0.1517 0.7599 0.7291; 0.0015 0.6653 0.9640; 0.1660 0.9214 0.9677; 0.3305 0.0065 0.2224; 0.5004 0.2406 0.2167; 0.3307 0.1843 0.4690; 0.5223 0.4071 0.4759; 0.3301 0.9988 0.7146; 0.5001 0.2298 0.7222; 0.3307 0.1677 0.9688; 0.5018 0.4156 0.9631; 0.3371 0.4774 0.2257; 0.4908 0.7651 0.2183; 0.3303 0.6765 0.4696; 0.5129 0.9144 0.4734; 0.3252 0.4889 0.7098; 0.5119 0.7572 0.7201; 0.3298 0.6611 0.9674; 0.4843 0.9119 0.9643; 0.6683 0.9977 0.2150; 0.8322 0.2389 0.2234; 0.6699 0.1625 0.4695; 0.8366 0.4177 0.4671; 0.6717 0.9986 0.7238; 0.8305 0.2546 0.7157; 0.6683 0.1791 0.9693; 0.8388 0.4201 0.9727; 0.6563 0.4933 0.2104; 0.8463 0.7564 0.2239; 0.6676 0.6667 0.4672; 0.8333 0.9152 0.4693; 0.6850 0.5107 0.7287; 0.8356 0.7520 0.7152; 0.6660 0.6694 0.9720; 0.8482 0.9085 0.9693"}}, "run_times": ["one route's r²SCAN+rVV10 relaxations and elastic bands in our DFT code, with starts and steps from PET-MAD (96 atoms): 591 s on 8 vCPUs (AMD EPYC).", "a search for paths with PET-MAD, and its r²SCAN+rVV10 saddles in our DFT code, 2 runs (96 atoms): 2,094 to 4,419 s each on 16 vCPUs (AMD EPYC).", "r²SCAN+rVV10 single points in our DFT code, with a search for lower electronic states and Bader charges (96 atoms): 186 s on 16 vCPUs (AMD EPYC).", "the phases, bands and saddle relaxed again in r²SCAN, in our DFT code, with steps from PET-MAD (96 atoms): 598 s on 8 vCPUs (AMD EPYC).", "r²SCAN single points in our DFT code, with a search for lower electronic states (96 atoms): 88 s on 16 vCPUs (AMD EPYC).", "the phases, bands and saddle relaxed again in PBEsol, in our DFT code, with steps from PET-MAD (96 atoms): 519 s on 8 vCPUs (AMD EPYC).", "PBEsol single points in our DFT code, with a search for lower electronic states (96 atoms): 25 s on 16 vCPUs (AMD EPYC).", "the phases, bands and saddle relaxed again in LDA, in our DFT code, with steps from PET-MAD (96 atoms): 496 s on 8 vCPUs (AMD EPYC).", "LDA single points in our DFT code, with a search for lower electronic states (96 atoms): 18 s on 16 vCPUs (AMD EPYC).", "HSE06 single points in our DFT code, with a search for lower electronic states (96 atoms): 23 s on one H200.", "r²SCAN+rVV10 single points in our DFT code, with a search for lower electronic states and Berry phases (96 atoms): 238 s on 16 vCPUs (AMD EPYC).", "r²SCAN single points in our DFT code, with a search for lower electronic states and Berry phases (96 atoms): 152 s on 16 vCPUs (AMD EPYC).", "PBEsol single points in our DFT code, with a search for lower electronic states and Berry phases (96 atoms): 51 s on 16 vCPUs (AMD EPYC).", "LDA single points in our DFT code, with a search for lower electronic states and Berry phases (96 atoms): 46 s on 16 vCPUs (AMD EPYC)."]}